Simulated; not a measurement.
{"material": "amorphous Sc₂O₃", "defect": "Br in place of O", "method": "These results are calculated by density functional theory, in the hybrid HSE06 unless a key names another functional. The film is modelled by 6 periodic cells, with no surface, which were chosen from 11 for a low energy and a wide gap. First the learned potential PET-MAD-S 1.6 quenched them from the melt at about 300 K/ps, with springs to keep hot anions from pairing. r²SCAN then aged each by keeping whichever of over 100 local disturbances lowered it, and r²SCAN+rVV10 relaxed it to zero stress. Plain r²SCAN then relaxed its atoms once more. Each site is a random O atom of a cell. The film only relaxes about the defect, and isn't melted or annealed with it, so an impurity that was there during growth may be bonded otherwise. Our plane-wave PAW DFT code relaxed each charge at fixed volume and spin, first in r²SCAN (500 eV) from distorted starts and from the neighbouring charges' structures, and then in HSE06 (450 eV) from the best of those, at Γ. Spin–orbit coupling and zero-point motion are left out. Charged cells have Kumagai and Oba's correction, and vertical levels that of Gake et al., both in our own code, with the film's dielectric constants from perturbation theory in r²SCAN, at Γ in one to three of its cells.", "known_error": "In our tests, mostly on vacancies, H and main-group guests in oxides and nitrides, a site's thermodynamic level in HSE06 moved by 0.05 eV in VASP at the same structures (root mean square), by 0.2 in a cell four times as large, and by 0.2 with 60% more starts, which moved a mean of six sites by 0.1. Most hardly moved, and a few by 1 eV or more. Those starts moved HSE06's vertical levels by 0.4 eV, and formation energies in both HSE06 and r²SCAN by 0.2, apart from two sites in Si₃N₄. Where we compared them, HSE06's gaps of such cells lay from about 1.5 eV under measured ones (SiO₂ and AlN) to about 1 over (Nb₂O₅), so whether a level near an edge is in a real film's gap isn't settled.", "check_against_measurements": "In HSE06, eleven vertical levels in amorphous oxides were 0.9 eV from measured absorption, photoemission and detrapping energies (root mean square), which misses our bar of 0.6, though an absorption also has the attraction that these leave out. The error in a change was 1.2 eV, against 2.1 for predicting none. HSE06's thermodynamic levels in two silicate glasses failed against redox potentials in melts: under 80% of pairs were in order, and changes were worse than predicting none. A melt compensates each charge and these cells don't, and the errors follow the defect's charge, by about 1 eV for each unit.", "definitions": "A level is the Fermi level at which two relaxed charges are equal in energy, whatever barrier lies between them. A vertical level keeps the atoms of its first charge, and has no attraction between electron and hole. Each method's edges are its own highest filled and lowest empty levels of the same cell with nothing added. They can be tail states, and they and the film's own traps can lie on the miscoordinated atoms that a fast quench leaves. U is the level at which a charge gains an electron less that at which it loses one. It is given only at sites where every carrier is on or beside the defect, so its mean needn't be the difference of the mean levels. A carrier counts as spread if under about half of it lies in a sphere of 15 atoms' volume. So small a cell can't hold a shallow, hydrogen-like state. A state with no unpaired electron is spin-restricted. Each method has its own state of each charge, which is the lowest that it found, except that one with a spread carrier has to be 0.7 eV lower to count, and one with a carrier trapped elsewhere 0.5 eV. Charges that weren't tried can be lower, as the film itself can trap further carriers. A bond is any contact within 0.45 Å of the covalent radii's sum that no third atom bridges at over 80°. Formation energies have the Fermi level at the method's own valence edge, and exchange atoms with solid Br₂ and O₂ molecules. They leave out what the glass itself gained, where undoing the defect shows a gain. An atom's spin or share is that in its Voronoi cell.", "charges_tried": ["+1", "0", "−1"], "site": "4 of 6", "place_angstrom": [0.58, 3.05, 1.67], "bonds_of_the_O_that_was_there_in_r2scan": "Sc at 2.07, Sc at 2.13, Sc at 2.14, Sc at 2.17 Å", "the_host_cells_atoms_by_number_of_bonds_in_r2scan": {"O": {"3": 13, "4": 43, "5": 7}, "Sc": {"5": 8, "6": 32, "7": 2}}, "structure_before_relaxing_made_from_the_r2scan_host": {"lattice_angstrom": [[11.027, -0.122, -0.189], [-0.12, 10.62, 0.17], [-0.19, 0.171, 10.776]], "positions_angstrom": {"O1": [2.89, 3.08, 10.77], "O2": [1.71, 7.63, 6.31], "O3": [9.1, 9.19, 2.52], "O4": [2.95, 7.36, 9.34], "O5": [10.65, 0.15, 7.75], "O6": [8.34, 1.77, 1.38], "O7": [5.42, 10.42, 2.35], "O8": [5.38, 1.63, 0.07], "O9": [8.6, 3.64, 9.01], "O10": [4.48, 5.34, 0.27], "O11": [9.45, 4.36, 0.92], "O12": [4.14, 10.11, 10.25], "O13": [6.62, 3.95, 1.01], "O14": [6.63, 7.41, 5.62], "O15": [5.94, 8.07, 9.3], "O16": [0.76, 5.6, 4.47], "O17": [7.19, 2.51, 3.78], "O18": [2.58, 1.16, 2.16], "O19": [5.64, 10.41, 7.6], "O20": [5.43, 2.51, 8.28], "O21": [4.78, 2.36, 5.37], "O22": [3.97, 7.84, 4.57], "O23": [7.42, 6.65, 0.58], "O24": [2.36, 10.09, 7.26], "O25": [10.72, 2.45, 6.21], "O26": [9.4, 1.03, 9.89], "O27": [2.3, 2.55, 6.88], "O28": [0.96, 5.65, 10.34], "O29": [1.84, 0.39, 9.85], "O30": [2.12, 5.39, 2.17], "O31": [0.4, 8.61, 9.09], "O32": [4.26, 7.55, 1.46], "O33": [9.73, 8.74, -0.01], "O34": [9.16, 7.34, 4.22], "O35": [3.1, 5.13, 5.84], "O36": [6.96, 10.06, 10.73], "O37": [10.52, 9.24, 5.62], "O38": [3.54, 4.68, 8.58], "O39": [1.35, 8.22, 3.77], "O40": [11.09, 0.06, 1.25], "O41": [9.83, 6.76, 6.66], "O42": [10.41, 6.72, 1.72], "O43": [6.25, 4.98, 9.05], "O44": [6.51, 7.95, 2.59], "O45": [0.88, 5.03, 7.56], "O46": [1.72, 0.42, 4.64], "O47": [4.54, 7.12, 7.3], "O48": [4.6, 2.7, 2.71], "O49": [0.0, 3.03, 9.31], "O50": [5.93, 4.58, 6.08], "O51": [9.88, 0.93, 3.95], "O52": [4.34, 10.42, 4.97], "O53": [9.8, 3.81, 3.63], "O54": [8.12, 8.81, 7.96], "O55": [1.45, 8.19, 0.75], "O56": [7.37, 5.39, 3.35], "O57": [1.94, 3.0, 3.96], "O58": [8.65, 4.44, 6.41], "O59": [4.61, 5.44, 3.57], "O60": [9.11, 6.43, 9.35], "O61": [7.87, 1.87, 6.7], "O62": [7.07, 10.08, 5.03], "Sc63": [2.46, 9.35, 9.08], "Sc64": [-0.14, 10.44, 10.15], "Sc65": [5.54, 8.98, 0.95], "Sc66": [8.99, 9.73, 4.45], "Sc67": [4.95, 6.31, 5.55], "Sc68": [5.68, 6.03, 1.89], "Sc69": [2.48, 6.34, 7.51], "Sc70": [3.37, 0.88, 0.34], "Sc71": [5.64, 3.76, 4.16], "Sc72": [2.7, 3.39, 2.0], "Sc73": [1.22, 3.93, 5.71], "Sc74": [6.25, 1.68, 1.88], "Sc75": [0.05, 4.94, 2.54], "Sc76": [2.6, 6.38, 3.9], "Sc77": [10.13, 2.63, 0.06], "Sc78": [8.93, -0.09, 0.85], "Sc79": [6.15, 0.87, 5.85], "Sc80": [5.58, 9.08, 4.0], "Sc81": [7.86, 8.22, 9.87], "Sc82": [9.63, 1.86, 7.99], "Sc83": [1.66, 4.04, 9.36], "Sc84": [8.2, 3.71, 2.39], "Sc85": [0.03, 7.37, 5.23], "Sc86": [7.08, 3.67, 7.59], "Sc87": [2.77, 6.6, 0.54], "Sc88": [10.04, 8.7, 7.46], "Sc89": [0.25, 8.77, 2.19], "Sc90": [6.23, 8.53, 7.34], "Sc91": [-0.27, 7.25, 10.59], "Sc92": [9.09, 2.5, 4.99], "Sc93": [2.58, 9.24, 5.36], "Sc94": [3.46, 1.41, 4.06], "Sc95": [4.05, 3.46, 6.97], "Sc96": [4.89, 3.71, 10.18], "Sc97": [5.78, 0.57, 9.27], "Sc98": [9.92, 5.15, 7.85], "Sc99": [8.43, 7.24, 2.36], "Sc100": [8.11, 6.07, 5.29], "Sc101": [7.8, 5.11, 10.37], "Sc102": [4.82, 6.47, 9.22], "Sc103": [1.11, 0.87, 6.58], "Sc104": [0.62, 1.41, 3.02], "Br105": [0.58, 3.05, 1.67]}}, "gap_in_hse06_ev": 5.51, "gap_in_r2scan_ev": 4.25, "levels": [{"charges": "+1/0", "above_valence_edge_in_hse06_ev": 4.69, "below_conduction_edge_in_hse06_ev": 0.83, "above_valence_edge_in_r2scan_ev": 3.77, "notes_on_hse06": ["Here a carrier lies mainly on the film's atoms beyond the defect's first neighbours at charge 0, in a trap that the film has anyway or that the defect made."]}, {"charges": "0/−1", "above_valence_edge_in_hse06_ev": 5.16, "below_conduction_edge_in_hse06_ev": 0.35, "above_valence_edge_in_r2scan_ev": 4.24, "notes_on_hse06": ["Here a carrier lies mainly on the film's atoms beyond the defect's first neighbours at charge 0 and −1, in a trap that the film has anyway or that the defect made."]}], "states_in_hse06": [{"charge": "+1", "unpaired_electrons": 0, "lowest_of_the_charges_tried_at_fermi_levels": "below 4.69 eV", "formation_energy_in_r2scan_ev": 0.61, "correction_included_in_hse06_ev": 0.23, "bonds_of_the_added_Br": "Sc at 2.66, Sc at 2.81, Sc at 2.89, Sc at 2.96 Å", "unpaired_electrons_tried_in_either_method": [0], "starts": {"HSE06": 1, "r²SCAN": 8}, "largest_force_ev_per_angstrom": 0.026, "relaxed_positions_of_atoms_that_moved_over_0.15_angstrom": {"O1": [2.96, 2.62, 10.43], "O2": [1.44, 7.92, 6.47], "O3": [7.8, 9.6, 2.33], "O5": [10.99, 0.22, 7.62], "O6": [8.25, 1.86, 1.2], "O7": [5.16, 10.23, 2.34], "O8": [5.54, 1.58, 0.22], "O9": [8.7, 3.83, 8.89], "O10": [4.14, 4.6, 0.94], "O12": [4.14, 10.04, 10.51], "O13": [6.71, 4.28, 0.87], "O14": [6.68, 7.3, 5.49], "O15": [6.56, 7.69, 8.62], "O17": [7.14, 2.37, 3.74], "O18": [2.43, 0.26, 2.6], "O19": [5.93, 10.36, 7.67], "O21": [4.74, 2.25, 5.54], "O23": [7.72, 7.05, 0.54], "O24": [2.78, 10.13, 7.95], "O25": [10.69, 2.66, 6.12], "O26": [9.31, 1.02, 9.73], "O27": [2.3, 2.83, 7.33], "O28": [1.05, 5.47, 10.32], "O29": [1.6, -0.01, 10.74], "O30": [1.99, 5.43, 2.25], "O32": [4.94, 6.96, 0.25], "O33": [9.77, 8.95, 0.13], "O34": [9.11, 7.53, 3.81], "O35": [3.03, 5.25, 5.94], "O36": [6.9, 10.0, 10.47], "O37": [10.5, 9.45, 5.22], "O38": [3.62, 4.8, 8.73], "O39": [1.51, 8.09, 3.63], "O40": [10.65, -0.82, 2.36], "O41": [9.8, 6.95, 6.33], "O42": [10.6, 6.72, 1.54], "O44": [5.84, 7.61, 2.6], "O46": [2.02, 0.26, 5.34], "O47": [4.24, 7.41, 7.14], "O48": [4.58, 2.32, 2.76], "O49": [0.06, 2.77, 9.28], "O50": [5.75, 4.53, 6.18], "O51": [9.68, 1.09, 4.05], "O52": [4.52, 10.31, 5.18], "O53": [9.51, 4.2, 3.61], "O54": [8.67, 9.14, 7.84], "O55": [1.93, 7.86, 0.68], "O56": [6.98, 5.07, 3.46], "O57": [2.21, 2.91, 4.23], "O58": [8.48, 4.62, 6.28], "O59": [4.33, 5.1, 3.57], "O60": [9.3, 6.56, 9.26], "O61": [7.92, 2.01, 6.66], "O62": [7.11, 9.95, 5.17], "Sc63": [2.47, 9.13, 9.72], "Sc64": [-0.23, 10.47, 9.96], "Sc65": [5.79, 8.72, 0.95], "Sc66": [8.82, 9.83, 4.11], "Sc68": [5.67, 5.76, 1.9], "Sc69": [2.31, 6.41, 7.52], "Sc70": [3.51, 0.78, 0.73], "Sc71": [5.63, 3.63, 4.28], "Sc72": [3.1, 3.77, 2.49], "Sc74": [6.28, 1.31, 2.06], "Sc75": [-0.05, 5.1, 2.57], "Sc77": [9.82, 2.75, -0.31], "Sc78": [8.72, 0.01, 0.64], "Sc81": [8.1, 8.37, 9.6], "Sc82": [9.76, 1.85, 7.75], "Sc83": [1.73, 3.8, 9.25], "Sc84": [8.1, 3.69, 2.25], "Sc85": [0.0, 7.61, 4.87], "Sc87": [2.92, 6.13, 0.35], "Sc88": [10.51, 8.77, 7.15], "Sc89": [1.3, 9.23, 2.04], "Sc90": [6.93, 8.73, 6.96], "Sc91": [-0.03, 7.16, 10.57], "Sc92": [9.02, 2.74, 4.97], "Sc93": [3.14, 9.09, 6.15], "Sc94": [3.48, 1.18, 4.18], "Sc95": [4.14, 3.55, 7.1], "Sc97": [5.62, 0.53, 9.28], "Sc98": [9.84, 5.4, 7.59], "Sc99": [9.02, 7.87, 1.84], "Sc100": [8.16, 6.06, 4.86], "Sc101": [7.82, 5.42, 10.32], "Sc102": [4.93, 6.65, 9.0], "Sc103": [1.75, 0.95, 7.16], "Sc104": [0.48, 0.49, 3.98], "Br105": [0.61, 2.48, 1.78]}}, {"charge": "0", "unpaired_electrons": 1, "carriers": "some trapped elsewhere in the film", "lowest_of_the_charges_tried_at_fermi_levels": "above 4.69 eV and below 5.16 eV", "formation_energy_in_r2scan_ev": 4.38, "bonds_of_the_added_Br": "Sc at 2.68, Sc at 2.75, Sc at 2.83, Sc at 2.99 Å", "atoms_with_most_spin": [{"atom": "Sc78", "spin": 0.27, "from_the_added_atom_angstrom": 3.9, "bonds": "O at 1.99, O at 2.05, O at 2.10, O at 2.12, O at 2.13, O at 2.76 Å"}, {"atom": "Sc64", "spin": 0.26, "from_the_added_atom_angstrom": 3.9, "bonds": "O at 2.01, O at 2.08, O at 2.13, O at 2.20, O at 2.25, O at 2.41 Å"}, {"atom": "Sc77", "spin": 0.19, "from_the_added_atom_angstrom": 2.7, "bonds": "O at 2.07, O at 2.08, O at 2.12, O at 2.13, O at 2.27, Br at 2.68 Å"}], "unpaired_electrons_tried_in_either_method": [1], "starts": {"HSE06": 3, "r²SCAN": 14}, "largest_force_ev_per_angstrom": 0.017, "relaxed_positions_of_atoms_that_moved_over_0.15_angstrom": {"O1": [3.0, 2.61, 10.46], "O2": [1.45, 7.89, 6.47], "O3": [7.78, 9.68, 2.33], "O4": [2.91, 7.25, 9.25], "O5": [10.91, 0.22, 7.58], "O6": [8.27, 1.89, 1.2], "O7": [5.1, 10.2, 2.33], "O8": [5.59, 1.57, 0.24], "O9": [8.82, 3.79, 8.8], "O10": [4.14, 4.59, 0.95], "O12": [4.15, 10.04, 10.48], "O13": [6.72, 4.31, 0.86], "O14": [6.67, 7.26, 5.48], "O15": [6.56, 7.66, 8.64], "O17": [7.14, 2.36, 3.71], "O18": [2.39, 0.24, 2.62], "O19": [5.89, 10.33, 7.66], "O21": [4.74, 2.23, 5.54], "O23": [7.76, 7.07, 0.54], "O24": [2.73, 10.13, 7.94], "O25": [10.69, 2.68, 6.1], "O26": [8.99, 1.05, 9.49], "O27": [2.29, 2.81, 7.35], "O28": [1.05, 5.44, 10.3], "O29": [1.65, -0.02, 10.78], "O30": [2.0, 5.44, 2.25], "O31": [0.4, 8.72, 9.19], "O32": [4.95, 6.94, 0.24], "O33": [9.79, 9.0, 0.09], "O34": [9.1, 7.54, 3.79], "O35": [3.02, 5.24, 5.97], "O36": [6.89, 9.95, 10.46], "O37": [10.49, 9.44, 5.23], "O38": [3.63, 4.77, 8.76], "O39": [1.5, 8.08, 3.62], "O40": [10.63, -0.9, 2.4], "O41": [9.81, 6.93, 6.31], "O42": [10.6, 6.74, 1.5], "O44": [5.86, 7.6, 2.59], "O46": [2.0, 0.26, 5.34], "O47": [4.27, 7.4, 7.14], "O48": [4.58, 2.3, 2.76], "O49": [0.15, 2.46, 9.4], "O50": [5.73, 4.51, 6.19], "O51": [9.67, 1.07, 4.04], "O52": [4.49, 10.3, 5.18], "O53": [9.49, 4.22, 3.59], "O54": [8.62, 9.09, 7.77], "O55": [1.94, 7.84, 0.67], "O56": [6.96, 5.05, 3.46], "O57": [2.25, 2.92, 4.27], "O58": [8.46, 4.62, 6.25], "O59": [4.33, 5.09, 3.59], "O60": [9.32, 6.56, 9.23], "O61": [7.88, 2.01, 6.59], "O62": [7.07, 9.93, 5.16], "Sc63": [2.43, 9.14, 9.71], "Sc64": [-0.24, 10.72, 10.01], "Sc65": [5.78, 8.71, 0.92], "Sc66": [8.8, 9.82, 4.12], "Sc68": [5.66, 5.75, 1.91], "Sc69": [2.3, 6.39, 7.53], "Sc70": [3.54, 0.76, 0.76], "Sc71": [5.63, 3.6, 4.28], "Sc72": [3.1, 3.76, 2.5], "Sc74": [6.33, 1.24, 2.07], "Sc75": [-0.06, 5.11, 2.54], "Sc77": [9.82, 2.63, -0.27], "Sc78": [8.77, 0.05, 0.6], "Sc81": [8.11, 8.41, 9.59], "Sc82": [9.67, 1.85, 7.74], "Sc83": [1.72, 3.73, 9.27], "Sc84": [8.09, 3.69, 2.22], "Sc85": [-0.01, 7.62, 4.87], "Sc87": [2.91, 6.11, 0.34], "Sc88": [10.49, 8.78, 7.19], "Sc89": [1.28, 9.22, 2.02], "Sc90": [6.86, 8.67, 6.96], "Sc91": [-0.02, 7.19, 10.53], "Sc92": [9.03, 2.74, 4.94], "Sc93": [3.12, 9.09, 6.16], "Sc94": [3.46, 1.18, 4.19], "Sc95": [4.14, 3.53, 7.12], "Sc98": [9.83, 5.38, 7.57], "Sc99": [9.06, 7.94, 1.83], "Sc100": [8.17, 6.05, 4.83], "Sc101": [7.87, 5.44, 10.32], "Sc102": [4.93, 6.63, 9.0], "Sc103": [1.67, 0.95, 7.15], "Sc104": [0.47, 0.44, 3.97], "Br105": [0.63, 2.55, 1.85]}}, {"charge": "−1", "unpaired_electrons": 0, "carriers": "some trapped elsewhere in the film", "lowest_of_the_charges_tried_at_fermi_levels": "above 5.16 eV", "formation_energy_in_r2scan_ev": 8.62, "correction_included_in_hse06_ev": -0.02, "bonds_of_the_added_Br": "Sc at 2.68, Sc at 2.72, Sc at 2.79, Sc at 3.00 Å", "trapped_pairs": [{"what": "a pair of electrons", "mainly_on": [{"atom": "Sc64", "share": 0.24, "from_the_added_atom_angstrom": 3.8, "bonds": "O at 2.02, O at 2.13, O at 2.18, O at 2.27, O at 2.29, O at 2.47 Å"}, {"atom": "Sc78", "share": 0.22, "from_the_added_atom_angstrom": 3.9, "bonds": "O at 2.00, O at 2.09, O at 2.11, O at 2.15, O at 2.16 Å"}, {"atom": "Sc77", "share": 0.2, "from_the_added_atom_angstrom": 2.7, "bonds": "O at 2.10, O at 2.13, O at 2.15, O at 2.20, O at 2.28, Br at 2.68 Å"}]}], "unpaired_electrons_tried_in_either_method": [0, 2], "starts": {"HSE06": 1, "r²SCAN": 23}, "largest_force_ev_per_angstrom": 0.013, "relaxed_positions_of_atoms_that_moved_over_0.15_angstrom": {"O1": [3.01, 2.61, 10.47], "O2": [1.48, 7.89, 6.45], "O3": [7.79, 9.69, 2.33], "O5": [10.89, 0.22, 7.59], "O6": [8.24, 1.9, 1.23], "O7": [5.1, 10.21, 2.31], "O8": [5.6, 1.58, 0.25], "O9": [8.83, 3.81, 8.79], "O10": [4.15, 4.59, 0.96], "O12": [4.17, 10.05, 10.47], "O13": [6.73, 4.33, 0.86], "O14": [6.68, 7.25, 5.49], "O15": [6.57, 7.65, 8.65], "O17": [7.14, 2.36, 3.72], "O18": [2.39, 0.25, 2.63], "O19": [5.88, 10.34, 7.65], "O21": [4.75, 2.24, 5.55], "O23": [7.78, 7.08, 0.54], "O24": [2.7, 10.14, 7.93], "O25": [10.71, 2.67, 6.08], "O26": [8.88, 1.1, 9.43], "O27": [2.3, 2.82, 7.36], "O28": [1.07, 5.45, 10.3], "O29": [1.69, -0.02, 10.8], "O30": [2.02, 5.47, 2.25], "O32": [4.96, 6.94, 0.25], "O33": [9.82, 9.0, 0.08], "O34": [9.11, 7.54, 3.79], "O35": [3.03, 5.25, 5.98], "O36": [6.89, 9.93, 10.45], "O37": [10.5, 9.44, 5.25], "O38": [3.64, 4.77, 8.77], "O39": [1.52, 8.1, 3.62], "O40": [10.64, -0.94, 2.43], "O41": [9.83, 6.93, 6.31], "O42": [10.62, 6.76, 1.51], "O44": [5.87, 7.61, 2.59], "O46": [1.99, 0.28, 5.35], "O47": [4.29, 7.42, 7.15], "O48": [4.58, 2.3, 2.76], "O49": [0.17, 2.44, 9.4], "O50": [5.74, 4.52, 6.2], "O51": [9.67, 1.07, 4.04], "O52": [4.49, 10.31, 5.16], "O53": [9.49, 4.25, 3.62], "O54": [8.6, 9.08, 7.75], "O55": [1.95, 7.85, 0.67], "O56": [6.96, 5.05, 3.47], "O57": [2.29, 2.95, 4.29], "O58": [8.47, 4.62, 6.25], "O59": [4.33, 5.11, 3.6], "O60": [9.33, 6.56, 9.24], "O61": [7.87, 2.02, 6.57], "O62": [7.06, 9.92, 5.15], "Sc63": [2.42, 9.16, 9.71], "Sc64": [-0.22, 10.86, 10.08], "Sc65": [5.8, 8.71, 0.91], "Sc66": [8.79, 9.82, 4.12], "Sc68": [5.67, 5.75, 1.92], "Sc69": [2.31, 6.41, 7.55], "Sc70": [3.57, 0.75, 0.76], "Sc71": [5.63, 3.6, 4.28], "Sc72": [3.1, 3.77, 2.5], "Sc74": [6.36, 1.24, 2.08], "Sc75": [-0.06, 5.13, 2.55], "Sc77": [9.84, 2.6, -0.24], "Sc78": [8.8, 0.09, 0.57], "Sc81": [8.13, 8.42, 9.6], "Sc82": [9.64, 1.85, 7.76], "Sc83": [1.73, 3.73, 9.28], "Sc84": [8.1, 3.7, 2.23], "Sc85": [0.0, 7.65, 4.87], "Sc87": [2.92, 6.12, 0.34], "Sc88": [10.48, 8.8, 7.21], "Sc89": [1.28, 9.23, 2.01], "Sc90": [6.84, 8.67, 6.97], "Sc91": [-0.02, 7.21, 10.53], "Sc92": [9.04, 2.74, 4.95], "Sc93": [3.13, 9.11, 6.17], "Sc94": [3.46, 1.19, 4.19], "Sc95": [4.15, 3.53, 7.13], "Sc98": [9.84, 5.38, 7.58], "Sc99": [9.09, 7.98, 1.82], "Sc100": [8.19, 6.05, 4.83], "Sc101": [7.9, 5.44, 10.33], "Sc102": [4.95, 6.63, 9.01], "Sc103": [1.63, 0.97, 7.15], "Sc104": [0.47, 0.44, 3.97], "Br105": [0.65, 2.59, 1.89]}}]}